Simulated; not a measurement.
{"fragment": "NiOCp", "formula": "NiC5H5O", "abbreviations": {"Cp": "cyclopentadienyl, C5H5"}, "face": "Ni(111)", "about": "Part of a network of reactions for the thermal atomic layer deposition of Ni on itself. The slab was cut from the crystal at rev-vdW-DF2's lattice (a = 3.497 Å), and is 6.1 Å thick, with its lowest 50% of atoms held. It's a magnet in rev-vdW-DF2, with up to 0.7 μB on an atom, and the learned potentials that proposed its structures take no spin. In rev-vdW-DF2's tests of this slab with Cl, CO and an adatom, a finer k-mesh than the energies' moved an energy of adsorption by up to 0.01 eV (0.8%), a wider cell (where the site was the same) by 0.007 eV (0.4%), and more held layers by 0.01 eV (0.6%), where the percentages are of those energies' mean size. r²SCAN+rVV10 makes the clean slab a stronger magnet than rev-vdW-DF2 does (0.81 μB an atom against 0.65), and can stand apart on it: counted from CH₄ and H₂, it puts a C atom 0.48 eV higher, against at most 0.13 on the pure metals without spin.", "method": "Plane-wave PAW DFT. rev-vdW-DF2 made the structures and vibrations, from starts that learned potentials proposed, and r²SCAN+rVV10, optB88-vdW and RPBE are single points on those structures. optB88-vdW is close kin to rev-vdW-DF2, so their agreement shows little, and RPBE has no dispersion, so it binds large fragments too weakly. A star marks what is adsorbed. Each fragment is alone in its cell on a clean face, where a film that grows is crowded and rough. Energies are electronic, with no zero-point energy unless they say so. The slab is Ni64, with its lowest 32 atoms held, in a cell of 0.85 nm² by 25 Å, with a dipole correction. Its k-mesh is 2×2 shifted for structures and 3×3 shifted for energies, which are extrapolated from a Gaussian smearing of 0.2 eV. Each energy had a search for lower electronic states. rev-vdW-DF2's also tested for a magnet, and the other methods have spin only where it found one. Free molecules and solids were relaxed in rev-vdW-DF2 too, in cells and meshes of their own, and each method has one cutoff for them and the slab. Atoms count as bonded within 1.22 times the sum of their covalent radii plus 0.1 Å, and hollows of different stacking aren't told apart. Wavenumbers are with the slab held still, so by the reduced mass the stretch of a bond to one of its atoms is too low, by up to about half where that atom is much the lighter.", "search": "The learned potential PET-MAD relaxed 112 starts, which were made by docking it at random sites. It then tried 96 changes to the lowest. Another learned potential relaxed 144 more starts. DFT relaxed 5 of the proposed structures.", "known_errors": ["Against 9 binding energies of H, O and small molecules on Ru, Rh and Ir, derived from measurements, the mean absolute error was 0.33 eV (29% of the mean size) in rev-vdW-DF2, 0.49 (43%) in r²SCAN+rVV10, 0.33 (29%) in optB88-vdW and 0.29 (25%) in RPBE. In rev-vdW-DF2, all of them were too strong. RPBE's error is mostly that of NH₃ and two alkanes, which it binds too weakly or not at all. In rev-vdW-DF2, 7 differences between them of over 0.2 eV (0.61 on average) were 25% off, and 100% had the right sign. So rev-vdW-DF2 missed our pass mark (0.2 eV and 25%, with differences under 50% off and 85% right in sign). Trends between faces are barely tested. No measured case had a halogen, a precursor or a large ligand, or was on Mo or a compound.", "In all 26 whole reactions that were checked against tabulated enthalpies (of metal halides, carbonyls and RuO₄), all four methods put the way from the gaseous precursor to the film too far uphill, by a mean 1.6 to 1.9 eV a molecule (47% to 57% of the mean size). Their spread doesn't show this error, and how it's shared among the steps is unknown.", "A random 75 early fragments were searched again, about three times as hard and from another seed. In rev-vdW-DF2 that found a state over 0.1 eV lower (3% of a mean formation energy) in 6 of them, by at most 0.8 eV. The larger ones among them had had about 50 to 65 starts on PET-MAD, where later ones have 112."], "first_starts_that_became_something_else_on_PET-MAD": {"Ni(cyclo[CHCHCHCHCHO])*": 1}, "formation_energy_eV": {"reaction": "Ni(solid) + 5 CH4(g) + H2O(g) → NiO(Cp)* + 8.5 H2(g)", "rev-vdW-DF2": 5.21, "r²SCAN+rVV10": 5.76, "optB88-vdW": 5.17, "RPBE": 7.47, "range": "2.30 eV, 39% of their mean size (0.59 eV without RPBE)", "signs": "agree"}, "in_rev-vdW-DF2": {"bonded": "Ni to 3 Ni; C to 1 Ni (×2); C to 2 Ni; O to 3 Ni", "bonds_to_the_slab_Å": {"Ni1–Ni(s)": [2.25, 2.55, 2.55], "C4–Ni(s)": [2.04], "C6–Ni(s)": [2.23, 2.25], "C8–Ni(s)": [2.03], "O12–Ni(s)": [1.89, 1.9, 1.97]}, "own_bonds_Å": {"Ni1–C2": 2.02, "C2–C4": 1.48, "C4–C6": 1.46, "C6–C8": 1.46, "Ni1–C10": 2.02, "C2–C10": 1.43, "C8–C10": 1.48, "Ni1–O12": 1.87}, "bader_charge_e": -0.9, "bader_charges_e": {"Ni1": 0.45, "C2": -0.12, "C4": -0.11, "C6": -0.17, "C8": -0.11, "C10": -0.12, "O12": -0.96}, "work_function_eV": {"clean": 5.33, "with_it": 4.26}, "d_band_centre_of_the_bonded_atoms_when_clean_eV": -1.46, "moment_of_the_cell_μB": {"clean": 41.45, "with_it": 40.86}, "largest_move_of_a_slab_atom_Å": 0.16, "wavenumbers_cm-1": "65 94 103 190 191 222 271 310 347 364 416 460 553 571 691 712 735 751 770 837 868 914 948 974 1005 1031 1193 1247 1259 1293 1354 2853 3035 3047 3058 3061", "poses_and_their_eV_above_it_on_the_structures_mesh": [["Ni to 3 Ni; C to 1 Ni (×2); C to 2 Ni; O to 3 Ni", 0.0], ["Ni to 3 Ni; C to 1 Ni (×2); C to 2 Ni; O to 3 Ni", 0.06], ["Ni to 3 Ni; C to 1 Ni (×2); C to 3 Ni; O to 3 Ni", 0.1], ["Ni to 3 Ni; O to 3 Ni", 0.14]], "structure_Å": "Ni1 0.00 0.00 1.89; C2 -0.72 1.63 2.83; H3 -1.36 1.11 3.55; C4 -1.20 2.87 2.18; H5 -2.14 3.32 2.50; C6 -0.02 3.69 1.88; H7 -0.02 4.78 2.05; C8 1.17 2.88 2.18; H9 2.10 3.35 2.50; C10 0.71 1.64 2.82; H11 1.35 1.12 3.54; O12 0.00 -1.77 1.31; Ni(s) -1.31 -1.20 0.06; Ni(s) 1.29 -1.20 0.05; Ni(s) -0.01 0.98 -0.14; Ni(s) -1.28 3.06 0.15; Ni(s) 1.26 3.05 0.15; Ni(s) -0.01 -3.35 0.12"}, "run_times": ["a search for a fragment's poses with the learned potential PET-MAD (76 atoms): 540 s on 16 vCPUs (Intel Xeon).", "relaxations with a learned potential, and not DFT (76 atoms): 12 s on one shared H100.", "rev-vdW-DF2 relaxation of a slab, 6 runs (64 to 76 atoms): 78 to 1,008 s each on 16 vCPUs (AMD EPYC, Intel Xeon).", "rev-vdW-DF2 single point on a slab, with a search for lower electronic states, 3 runs (64 to 76 atoms): 123 to 237 s each on 16 vCPUs (AMD EPYC).", "r²SCAN+rVV10 single point on a slab, with a search for lower electronic states, 2 runs (64 to 76 atoms): 796 to 859 s each on 16 vCPUs (AMD EPYC).", "optB88-vdW single point on a slab, with a search for lower electronic states, 2 runs (64 to 76 atoms): 166 to 463 s each on 16 vCPUs (AMD EPYC, Intel Xeon).", "RPBE single point on a slab, with a search for lower electronic states, 2 runs (64 to 76 atoms): 187 to 416 s each on 16 vCPUs (Intel Xeon).", "rev-vdW-DF2 force constants of an adsorbate by finite differences in the DFT code, 2 runs (76 atoms): 1,075 to 2,374 s each on 16 vCPUs (Intel Xeon)."]}